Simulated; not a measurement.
{"formula": "CsBe4(BO3)3", "space_group": "Pnma", "property": "band gap", "method": {"name": "HSE06, without phonons or spin–orbit coupling, but for the values that name the coupling", "program": "dft"}, "notes": ["HSE06's band edges were sought on its k-mesh, at points where the ground state's bands lie at or near their edges, and where its own levels pointed to a narrower gap. So a place that symmetry doesn't fix is usually taken from those bands, and is only rough.", "Coordinates of k are in the reciprocal axes of the conventional cell."], "values": {"band_gap_eV": 7.23, "gap_type": "indirect, but nearly direct", "valence_top_at": "near k = (0.33, 0, 0)", "conduction_bottom_at": "Γ", "least_direct_gap_eV": 7.25, "least_direct_gap_at": "Γ", "band_gap_with_spin_orbit_eV": 7.23}, "structure": {"cell": {"a": 8.386, "b": 13.371, "c": 6.46}, "sites": [["Cs", "4c", 0.0842, 0.25, 0.1584], ["Be", "8d", 0.0628, 0.5586, 0.4122], ["Be", "8d", 0.2257, 0.1423, 0.6434], ["B", "4c", 0.4533, 0.25, 0.8143], ["B", "8d", 0.173, 0.5312, 0.809], ["O", "4c", 0.3042, 0.25, 0.7268], ["O", "8d", 0.0289, 0.1619, 0.6418], ["O", "8d", 0.0526, 0.5336, 0.6606], ["O", "8d", 0.203, 0.6114, 0.927], ["O", "8d", 0.2402, 0.5578, 0.322]], "relaxed_in": "r²SCAN", "starting_structure": "a calculated one from the Materials Project"}, "ground_state": {"method": "r²SCAN", "program": "dft", "energy_above_hull_meV_per_atom": 0, "band_gap_eV": 6.07, "magnetic_order": "none"}, "notes_on_the_results": {"notes": ["At their nearest, the two edges' k-points lie 0.25 Å⁻¹ apart.", "Spin–orbit coupling doesn't change the gap in r²SCAN on this structure, and so is taken not to change HSE06's."], "on_the_method": {"known_error": "In our tests on 19 crystals other than halides to which it gave over 6 eV, HSE06 missed the measured gap, mostly an edge of absorption, by 0.65 eV on average, and was usually too narrow."}}, "run_times": {"this_property": ["HSE06 single point with band energies (68 atoms, 8 k-points, bands at 5 k-points): 26 s on 32 vCPUs (AMD EPYC).", "r²SCAN+SOC single point with band energies (68 atoms, 18 k-points, with a search for the band edges over many further k-points): 46 s on 16 vCPUs (AMD EPYC).", "Together these used 26 vCPU-minutes.", "Of these, the runs added for a study of the band edges with spin–orbit coupling (methods run: r²SCAN+SOC) used 12 vCPU-minutes.", "A calculation may also rest on runs that weren't added for it."]}}